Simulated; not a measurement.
{"formula": "Tl3Nd2AcTe6", "space_group": "C2/m", "property": "effective masses", "method": {"name": "r²SCAN+rVV10 without spin–orbit coupling or phonons, as the bare bands' conductivity masses, averaged over each edge's carriers at 300 K", "program": "Our DFT code and BoltzTraP2 26.3.1", "known_error": "We have no test with 4f electrons in the core, and in our tests against HSE06 with spin–orbit coupling, r²SCAN's mean masses were 8% off for the electrons of 12 semiconductors and 13% off for the holes of nine, which were mostly too light."}, "notes": ["A carrier's mass is the harmonic mean over directions.", "The distance to the next band is the least at one k-point, among the states within 0.1 eV of the edge.", "Spin–orbit coupling on its heavy atoms can change the masses markedly.", "Real 4f levels, which are left out, can lie within the gap, and then take the place of a band edge.", "Coordinates of k are in the reciprocal axes of the conventional cell.", "The remaining notes are on the crystal's structure and ground state.", "Nd is calculated as trivalent, with its 4f electrons held in the core, so their moment and levels are left out. Its PAW file is pslibrary's, regenerated with an added f projector that was set by agreement with VASP.", "Without spin–orbit coupling, a narrow gap in r²SCAN+rVV10 of a compound of Sb, Te, Hg or Tl can be too wide as well as too narrow.", "With spin–orbit coupling a gap in r²SCAN+rVV10 is usually too narrow, so it needn't be nearer the real one than the gap without.", "The ground state's values with spin–orbit coupling are our DFT code's without it, plus the changes that VASP finds in r²SCAN, since our DFT code can't add it with our PAW files that hold 4f electrons in the core."], "caution": "The crystal's structure or ground state is in some doubt; see the notes after the results.", "values": {"electron_mass_mₑ": 0.59, "electron_masses_by_direction_mₑ": {"at 3° from a": 0.37, "along b": 0.53, "at 3° from the normal to the ab plane": 1.9}, "electron_density_of_states_mass_mₑ": 1.6, "effective_density_of_conduction_states_at_300_K_per_cm3": 4.9e+19, "conduction_bottom_at": "zone-boundary point k = (0.5, 0.5, −0.5)", "distance_to_the_next_conduction_band_eV": 0.13, "hole_mass_mₑ": 0.25, "hole_masses_by_direction_mₑ": {"at 4° from the normal to the ab plane": 0.22, "across that direction": 0.27}, "hole_density_of_states_mass_mₑ": 0.24, "effective_density_of_valence_states_at_300_K_per_cm3": 3e+18, "valence_top_at": "zone-boundary point k = (0, 0, 0.5)", "distance_to_the_next_valence_band_eV": 0.86}, "structure": {"cell": {"a": 7.998, "b": 13.842, "c": 8.483, "beta": 108.3}, "sites": [["Tl", "2a", 0, 0, 0], ["Tl", "4g", 0, 0.3366, 0], ["Nd", "4h", 0, 0.1671, 0.5], ["Ac", "2d", 0, 0.5, 0.5], ["Te", "4i", 0.2294, 0, 0.724], ["Te", "8j", 0.2485, 0.3275, 0.7275]], "relaxed_in": "r²SCAN+rVV10", "starting_structure": "a calculated one from the Alexandria database"}, "ground_state": {"method": "r²SCAN+rVV10", "program": "our DFT code", "energy_above_hull_meV_per_atom": 12, "magnetic_order_without_4f_moments": "none"}, "notes_on_the_results": {"notes": ["The remaining notes are on the crystal's structure and ground state.", "The ground state's band edges weren't searched for again with spin–orbit coupling, so its gap with that may be too wide."]}, "run_times": {"this_property": ["Our DFT code, r²SCAN+rVV10 single point with band energies, 6 runs (12 atoms, 3×3×3 k-mesh): from 27 s (bands at 42 k-points) to 2.1 min (bands at 320 k-points) on 16 vCPUs, summing to 7.0 min.", "BoltzTraP2, band interpolation and Boltzmann transport (12 atoms, 4 bands, 796 irreducible k-points): 19 s on 4 vCPUs (Intel Xeon).", "Together these used 1.9 vCPU-hours."]}}